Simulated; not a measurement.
{"formula": "Ba2CaAl2As4", "space_group": "C2/m", "property": "point defect", "of": {"defect": "La on Ba's site"}, "method": {"name": "HSE06 supercell at one k-point, with the atoms held where r²SCAN+rVV10 left them after a search in PBEsol, and corrected for its size", "program": "VASP 6.6.1, with our DFT code for the band gap and the permittivities, and pydefect 0.10.1 for the correction"}, "notes": ["Charges from +1 to −1 were calculated, in a supercell of 54 atoms whose images lie 11.0 Å apart. There, at one mean-value k-point, away from Γ, VASP relaxed eleven defect structures with PBEsol, and then, with r²SCAN+rVV10, the best at each charge that the defect held. A relaxation stops, often at its first step in the second functional, once it is predicted to gain under 4 meV more in the first or 8 meV in the second, and that gain is counted. One that runs out of steps may have up to 50 meV left. The size correction (after Kumagai and Oba) uses a static permittivity of 15.1 to 17.9 by axis.", "Only the nearest neighbours are listed, so longer bonds may be left out.", "A shallow level's depth isn't the hybrid's own, since the model takes its mass and permittivity from the study in r²SCAN."], "caution": "Some of these results are doubtful; see the notes after them.", "structure": {"cell": {"a": 15.914, "b": 4.129, "c": 7.767, "beta": 109.65}, "sites": [["Ba", "4i", 0.1235, 0, 0.5445], ["Ca", "2a", 0, 0, 0], ["Al", "4i", 0.3296, 0, 0.0231], ["As", "4i", 0.2106, 0, 0.181], ["As", "4i", 0.475, 0, 0.2502]], "relaxed_in": "r²SCAN+rVV10", "starting_structure": "a calculated one from the Alexandria database"}, "values": {"host_band_gap_eV": 0.84, "stable_charges": [1, 0], "transition_levels": [{"charges": "+1/0", "above_valence_band_eV": 0.82, "below_conduction_band_eV": 0.01, "kind": "shallow donor"}]}, "ground_state": {"method": "r²SCAN+rVV10", "program": "our DFT code", "energy_above_hull_meV_per_atom": 5, "magnetic_order": "none"}, "notes_on_the_results": {"notes": ["VASP then ran HSE06 on two of the defect's structures and on the perfect cell, with the atoms held. Those are the states that were stable in r²SCAN or might become so, with any other spin that lay lowest in PBEsol but that neither of the two could hold, and the hybrid hasn't tested any other charge. The valence-band top is the perfect cell's highest level, moved by r²SCAN's step from its k-point to the true top, and the gap of 0.8 eV is HSE06's by our DFT code.", "As the Fermi level rises through the gap, the defect's charge goes from +1 to 0. (+1/0) is shallow: no deeper state of its electron was found, and a hydrogen-like model with a calculated band mass of 0.31 free-electron masses binds it by roughly 0.015 eV. No negative state was found to be stable in the gap.", "Counting from the valence-band top, the study from r²SCAN+rVV10's energies, in the same gap, has (+1/0) shallow, about 0.015 eV from the conduction-band bottom by a hydrogen-like model.", "At a charge of +1, it has 7 As at 3.01 to 3.62 Å, 1 Ba at 3.73 Å, 2 Al at 3.79 Å and 1 Ca at 3.96 Å, where Ba had 7 As at 3.31 to 3.54 Å, 1 Ba at 3.75 Å, 2 Al at 3.80 Å and 1 Ca at 4.02 Å, and lies 0.3 Å off the site.", "Where La has a partly filled d or f shell, its levels are less sure, since its structures and spins come from semilocal functionals, and a hybrid too can misplace such a shell. At a charge of −1 the extra electrons spread widely from each of the search's usual starting structures that settled in PBEsol, whose conduction band lies too low. So four distorted starting structures were relaxed again at a k-point where that band lies 0.07 eV higher. None gave a settled structure with those electrons localised in the gap. A DX centre isn't ruled out.", "The remaining notes are on the crystal's structure and ground state.", "At its size, the gap in r²SCAN+rVV10 is typically 20 to 40% too narrow, by our tests, and can be under half the real one."], "on_the_method": {"known_error": "Twenty donors' levels were 0.13 eV from measured ones on average, but the eight deeper than 0.1 eV were 0.3 off and the worst 1.2."}}, "run_times": {"this_property": ["Our DFT code, r²SCAN single point, 2 runs (9 atoms): 9 s (48 k-points) and 16 s (160 k-points) on 4 vCPUs (AMD EPYC).", "Our DFT code, r²SCAN single point with band energies (9 atoms, 96 k-points, bands at 178 k-points): 15 s on 16 vCPUs (AMD EPYC).", "Our DFT code, r²SCAN single point with band energies, 2 runs (9 atoms, 96 k-points): 19 s (bands at 32 k-points) and 19 s (bands at 26 k-points) on 4 vCPUs (AMD EPYC).", "Our DFT code, HSE06 single point with band energies (9 atoms, 80 k-points, bands at 2 k-points): 2.4 min on 16 vCPUs (AMD EPYC).", "Our DFT code, r²SCAN single point with band energies (9 atoms, 80 k-points, bands at 4 k-points): 10 s on 4 vCPUs (AMD EPYC).", "Our DFT code, r²SCAN DFPT Γ-point phonons, permittivity and Born charges with their ground state (9 atoms, 160 k-points, further k-points of its own for the field's response): 95 s on 16 vCPUs (AMD EPYC).", "pydefect, finite-size charge corrections, 14 runs: 2 s each on 4 vCPUs (Intel Xeon), summing to 28 s.", "Its runs, timed or not, include those on the perfect crystal, and the semilocal search for the defect's structures."]}}